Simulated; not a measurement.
{"subject": "γ-InSe with Si on 3.12% of the In sites (5.3×10²⁰ cm⁻³)", "series": ["Dopants on 3.12% of the In sites of γ-InSe (5.3×10²⁰ cm⁻³)", "Si on In in γ-InSe"], "host": {"name": "γ-InSe", "space_group": "R3m", "conventional_vectors_ang": {"a": [4.019, 0.0, 0.0], "b": [-2.01, 3.481, 0.0], "c": [0.0, 0.0, 25.252]}, "about": "Its lattice was relaxed beforehand in our DFT code, with r²SCAN+rVV10. It's the bulk layered crystal, and not a monolayer. Where the cell has several layers, only one holds a dopant.", "conduction_edge_at": "Z", "valence_edge_at": "Z"}, "cell": {"about": "One neutral dopant in a periodic cell with the undoped lattice, so the dopants form an ordered array, all of them substitutional, with no pairs, clusters or compensating defects. It doesn't show whether so much can be dissolved, or how much of it would be active in a real sample. In particular, one neutral dopant can't form a negative DX centre by taking another's electron.", "formula": "In31Se32Si", "nearest_dopants_apart_ang": 12.5, "vectors_ang": [[-8.038, 4.641, 8.417], [-8.038, -4.641, -8.417], [0.0, -9.282, 8.417]]}, "structure": {"method": "r²SCAN+rVV10 in VASP 6.6.1 (our patched build), on a k-mesh of 3×3×3, through Γ, with our own optimiser. PBEsol first relaxed 12 starts with no symmetry in a cell of 64 atoms: the dopant on each of the 2 distinct sites, and on the best one or two, with its neighbours moved out or in, with a bond broken in either of two ways, and shaken. r²SCAN+rVV10 then relaxed the lowest few there, each with the symmetry that it nearly had, and the best once more with no symmetry and a bond stretched. A form with less symmetry is taken only if it's lower by about 0.03 eV. In r²SCAN+rVV10, a dopant whose valence differs from the replaced atom's began with a moment, and unless one is given lost it, or was lower without it. A hybrid's own relaxation, which wasn't run, might trap a carrier that this leaves free.", "site": "In 3a, beside 3 Se and 1 In (in its layer's upper half, along z)", "point_group": "3m", "keeps_the_site's_symmetry": true, "dopant's_move_ang": 0.04, "bonds_ang": ["Se 2.343", "Se 2.343", "Se 2.343", "In 2.660"], "the_replaced_atom's_bonds_ang": ["Se 2.645", "Se 2.645", "Se 2.645", "In 2.787"], "atoms_near_the_dopant_ang": ["Si 0.000 0.000 0.000", "Se -1.820 -1.051 1.036", "Se 0.000 2.102 1.036", "Se 1.820 -1.051 1.036", "In 0.000 0.000 -2.660", "In -1.976 -3.532 -0.081", "In 2.070 3.477 -0.081", "In -2.070 3.477 -0.081", "In -4.046 0.054 -0.081", "In 1.976 -3.532 -0.081", "In 4.046 0.054 -0.081"], "other_forms": [{"energy_over_it_eV": 0.02, "site": "In 3a, beside 3 Se and 1 In (in its layer's lower half, along z)", "point_group": "3m", "keeps_the_site's_symmetry": true, "dopant's_move_ang": 0.02, "bonds_ang": ["Se 2.345", "Se 2.345", "Se 2.345", "In 2.664"]}], "notes": ["Another site or form lies close, and the other methods might prefer it."]}, "lattice_strain": {"method": "r²SCAN+rVV10 in VASP 6.6.1 (our patched build): the doped cell's stress, less the undoped cell's and corrected for the plane waves' cutoff and the forces left on its atoms, over the host's stiffness. This is the strain that would free the cell, to first order, averaged over the dopant's orientations. It includes the free carriers' own effect. The bands below are at the undoped lattice, and the gap's further change is the undoped host's under this strain, in r²SCAN+rVV10.", "known_error": "Against measured lattices, for 17 dopants in Si, Ge, diamond, GaAs, GaSb and two oxides, the median error in the strain over the dopants' density was 0.25 Å³, or 9%, with every sign right, which passed our check. In those oxides, Nb's in SrTiO₃ was 1% too large, and Sn's in In₂O₃ 37% too small. It has no layered host. ", "by_axis_percent": {"across c": -0.054, "along c": -0.323}, "gap's_further_change_eV": -0.009}, "bands": {"method": "Each method is a self-consistent run in VASP 6.6.1 (our patched build) on the structure above, with a Gaussian smearing of 0.08 eV and no spin–orbit coupling. Our own script unfolds its orbitals by projecting them on the host's Bloch states. A doped cell's band edge is where most of the weight of the host's edge state has gone, so the dopant's own states may lie in the gap beyond it. Where the dopant splits degenerate states, an edge or valley is the mean of those that fold onto one k-point of the cell. Changes are from the same cell with no dopant, and an edge's own shift is against the mean potential at the cores of the host's atoms beyond the dopant's neighbours. A share on an atom is that of the weight within all the atoms' spheres. Carriers count as free where over half of their orbital (or 35%, if that gives a whole number of them) lies on the host's few states nearest the edge, or nearly all on its nearest dozen, and the edge itself holds some. Two filled orbitals that share one such state evenly count as one. The plane waves reach 330 eV, with the PAW files In_d_GW, Se_GW and Si_GW. The undoped host's Fermi surface for that many carriers comes from fine k-meshes of its primitive cell, in the same method, at 0 K, and gives the rigid bands' values. The unfolded band's shift and slope at 4 pairs of k-points then give the values with the dopant, and those with the same carriers in a uniform background in its place. Those points lie away from the array's Bragg planes, on HSE06's surface for the nearest of 0.5, 1, 2 or 3 carriers in the cell. An ordered array also slows an orbital just by mixing in the host's states that it folds nearby, as a random alloy wouldn't. So the slope is divided by that which the same mixture of up to 14 of the nearest would have in the rigid bands. The Fermi level and the edges keep the array's repulsion between those states, except among nearly level ones, whose mean is taken. The optical mass is ne²/ε₀ωp², with ωp unscreened, so a measured plasma edge lies lower by about √ε∞. It has no enhancement by phonons. None of these functionals has the carriers' dynamical screening, which narrows a real doped crystal's gap, and only the hybrid has part of their exchange. The absorption edge is the lowest vertical transition that the carriers don't block, whether or not it's allowed, with no excitons or band tails. The band that holds no carriers is taken to shift as its edge does. The array folds host states near the conduction edge onto each other, and the dopant's self-consistent potential mixes them. The scattering potential is the root-mean-square matrix element between those that first become nearly level, about 0.76 eV from the edge and 0.94 Å⁻¹ apart, times the cell's volume. Where a second band is nearly level at the same wavevector, the mean includes the element with it too, which may be zero by symmetry. In the Born approximation the rate of scattering between them goes as its square. It isn't a mobility, and says nothing of scattering between other states. It's left out where the dopant mixes them strongly with further levels.", "known_error": "The masses missed our check against measured plasma energies: for 10 pairs of host and dopant, HSE06's median error was 32%, and the meta-GGAs' 19 to 34%. In HSE06, Mo in In₂O₃ got no mass, and counts as a miss. P in Ge was within 1%, Sn in In₂O₃ about 10% too light, C in GaAs 45% too heavy, and Nb in SrTiO₃ 65% too light. Two labs' masses for Al in ZnO themselves differ by a factor of 1.8. The rise of the absorption edge, or of the Fermi level over the valence edge, missed our check: for 10 donors in oxides and GaN, HSE06's was always above the measured one, by a median of 0.24 eV, or 82%, and the meta-GGAs' by 0.23 to 0.29 eV. It had the right order in 39 of the 41 pairs of one lab's samples that differ by over 0.05 eV. The gap's narrowing by carriers missed our check: for Si in β-Ga₂O₃ and Zn in GaAs, HSE06 gave only about 12% of that inferred from measurements, and the meta-GGAs about 5%. In our tests on F in ZnO and Al in Si, a cutoff of 620 eV with finer grids moved the meta-GGAs' change of gap, Fermi level and mass by at most 1%. For Al in 54 atoms of Si, a finer k-mesh moved HSE06's by 3%, 1% and under 1%. The array's shape matters. For 147 dopants in two shapes of cell, scaled to one concentration, r²SCAN's change of gap differed by a median of 0.012 eV (28% of it), and for one in ten by over 0.04 eV, or more than its own size. Between two shapes of cell, for 120 donors and acceptors in r²SCAN, the dopant's effect on the Fermi level differed by a median of 0.006 eV (2% of its depth), and for one in ten by over 0.04 eV (9%). Its effect on the mass differed by under 4% of the mass for nine in ten.", "HSE06, a screened hybrid": {"k_mesh": "2×2×2, shifted off Γ", "spin": "It was run without spin.", "outcome": "Each dopant gives 1 free electron to the host's conduction band, or 5.3×10²⁰ cm⁻³.", "undoped_gap_eV": 1.118, "gap_change_eV": -0.07, "conduction_edge": {"shift_eV": -0.124, "weight_kept_percent": 96, "on_the_dopant_percent": 2.1}, "valence_edge": {"shift_eV": -0.054, "weight_kept_percent": 97, "on_the_dopant_percent": 0.4}, "free_electrons": {"with_the_dopant": {"optical_mass_in_electron_masses": 0.349, "unscreened_plasma_energy_eV": 1.45}, "undoped_in_a_uniform_background": {"gap_change_eV": -0.03, "fermi_level_above_the_conduction_edge_eV": 0.82, "absorption_edge's_rise_eV": 0.898, "optical_mass_in_electron_masses": 0.327, "unscreened_plasma_energy_eV": 1.5}, "undoped_with_rigid_bands": {"fermi_level_above_the_conduction_edge_eV": 0.804, "absorption_edge's_rise_eV": 0.912, "optical_mass_in_electron_masses": 0.329, "optical_mass_by_axis": {"across c": 0.335, "along c": 0.319}, "unscreened_plasma_energy_eV": 1.49, "states_at_the_fermi_level_per_eV_cm3": 4.6e+21}}, "band_at_the_fermi_surface": {"slope_over_the_undoped_band's": 0.94, "at_each_pair_of_k_points": [0.9, 0.96, 0.94, 0.95], "with_only_the_seven_nearest_put_down_to_the_array": 0.93, "with_the_array's_own_slowing": 0.9, "weight_kept_percent": 94, "on_the_dopant_percent": 2.3, "mostly_in_its_shell": "p", "on_the_replaced_atom_when_undoped_percent": 1.3}, "scattering_potential_for_electrons_eV_ang3": 40.0, "notes": ["It's given no Fermi level with the dopant, since in such layered cells the sampled k-points often disagree with the cell's own k-mesh. Its mass rests on the same points, and so is uncertain."]}, "r²SCAN, a meta-GGA": {"k_mesh": "4×4×4, shifted off Γ", "spin": "It was run without spin.", "outcome": "Each dopant gives 1 free electron to the host's conduction band, or 5.3×10²⁰ cm⁻³.", "undoped_gap_eV": 0.809, "gap_change_eV": -0.046, "conduction_edge": {"shift_eV": -0.094, "weight_kept_percent": 96, "on_the_dopant_percent": 2.0}, "valence_edge": {"shift_eV": -0.047, "weight_kept_percent": 97, "on_the_dopant_percent": 0.4}, "free_electrons": {"with_the_dopant": {"optical_mass_in_electron_masses": 0.373, "unscreened_plasma_energy_eV": 1.4}, "undoped_in_a_uniform_background": {"gap_change_eV": -0.005, "fermi_level_above_the_conduction_edge_eV": 0.77, "absorption_edge's_rise_eV": 0.872, "optical_mass_in_electron_masses": 0.343, "unscreened_plasma_energy_eV": 1.46}, "undoped_with_rigid_bands": {"fermi_level_above_the_conduction_edge_eV": 0.771, "absorption_edge's_rise_eV": 0.879, "optical_mass_in_electron_masses": 0.344, "optical_mass_by_axis": {"across c": 0.356, "along c": 0.322}, "unscreened_plasma_energy_eV": 1.46, "states_at_the_fermi_level_per_eV_cm3": 4.9e+21}, "rigid_bands'_change_with_spin_orbit_coupling": {"fermi_level's_depth_eV": -0.004, "optical_mass_percent": 1}}, "band_at_the_fermi_surface": {"slope_over_the_undoped_band's": 0.92, "at_each_pair_of_k_points": [0.86, 0.95, 0.92, 0.93], "with_only_the_seven_nearest_put_down_to_the_array": 0.91, "with_the_array's_own_slowing": 0.87, "weight_kept_percent": 93, "on_the_dopant_percent": 2.6, "mostly_in_its_shell": "p", "on_the_replaced_atom_when_undoped_percent": 1.3}, "scattering_potential_for_electrons_eV_ang3": 31.0, "notes": ["It's given no Fermi level with the dopant, since in such layered cells the sampled k-points often disagree with the cell's own k-mesh. Its mass rests on the same points, and so is uncertain."]}, "TASK, a meta-GGA made for band gaps": {"k_mesh": "4×4×4, shifted off Γ", "spin": "It was run without spin.", "outcome": "Each dopant gives 1 free electron to the host's conduction band, or 5.3×10²⁰ cm⁻³.", "undoped_gap_eV": 1.483, "gap_change_eV": -0.057, "conduction_edge": {"shift_eV": -0.111, "weight_kept_percent": 95, "on_the_dopant_percent": 2.2}, "valence_edge": {"shift_eV": -0.054, "weight_kept_percent": 97, "on_the_dopant_percent": 0.4}, "free_electrons": {"with_the_dopant": {"unscreened_plasma_energy_eV": 1.28}, "undoped_in_a_uniform_background": {"gap_change_eV": -0.018, "fermi_level_above_the_conduction_edge_eV": 0.687, "absorption_edge's_rise_eV": 0.805, "optical_mass_in_electron_masses": 0.391, "unscreened_plasma_energy_eV": 1.37}, "undoped_with_rigid_bands": {"fermi_level_above_the_conduction_edge_eV": 0.687, "absorption_edge's_rise_eV": 0.823, "optical_mass_in_electron_masses": 0.396, "optical_mass_by_axis": {"across c": 0.401, "along c": 0.388}, "unscreened_plasma_energy_eV": 1.36, "states_at_the_fermi_level_per_eV_cm3": 4.5e+21}}, "band_at_the_fermi_surface": {"slope_over_the_undoped_band's": 0.89, "at_each_pair_of_k_points": [0.41, 0.94, 0.94, 0.94], "with_only_the_seven_nearest_put_down_to_the_array": 0.88, "with_the_array's_own_slowing": 0.85, "weight_kept_percent": 85, "on_the_dopant_percent": 2.8, "mostly_in_its_shell": "s", "on_the_replaced_atom_when_undoped_percent": 1.3}, "scattering_potential_for_electrons_eV_ang3": 12.0, "notes": ["It's given no Fermi level with the dopant, since in such layered cells the sampled k-points often disagree with the cell's own k-mesh. Its mass rests on the same points, and so is uncertain."]}, "LAK, a meta-GGA made for gaps and bonding": {"k_mesh": "4×4×4, shifted off Γ", "spin": "It was run without spin.", "outcome": "Each dopant gives 1 free electron to the host's conduction band, or 5.3×10²⁰ cm⁻³.", "undoped_gap_eV": 1.15, "gap_change_eV": -0.055, "conduction_edge": {"shift_eV": -0.104, "weight_kept_percent": 95, "on_the_dopant_percent": 2.4}, "valence_edge": {"shift_eV": -0.048, "weight_kept_percent": 97, "on_the_dopant_percent": 0.4}, "free_electrons": {"with_the_dopant": {"optical_mass_in_electron_masses": 0.367, "unscreened_plasma_energy_eV": 1.41}, "undoped_in_a_uniform_background": {"gap_change_eV": 0.0, "fermi_level_above_the_conduction_edge_eV": 0.65, "absorption_edge's_rise_eV": 0.744, "optical_mass_in_electron_masses": 0.351, "unscreened_plasma_energy_eV": 1.44}, "undoped_with_rigid_bands": {"fermi_level_above_the_conduction_edge_eV": 0.649, "absorption_edge's_rise_eV": 0.744, "optical_mass_in_electron_masses": 0.352, "optical_mass_by_axis": {"across c": 0.369, "along c": 0.322}, "unscreened_plasma_energy_eV": 1.44, "states_at_the_fermi_level_per_eV_cm3": 5.2e+21}}, "band_at_the_fermi_surface": {"slope_over_the_undoped_band's": 0.96, "at_each_pair_of_k_points": [0.89, 0.95, 0.97, 0.97], "with_only_the_seven_nearest_put_down_to_the_array": 0.96, "with_the_array's_own_slowing": 0.96, "weight_kept_percent": 92, "on_the_dopant_percent": 3.1, "mostly_in_its_shell": "p", "on_the_replaced_atom_when_undoped_percent": 1.4}, "scattering_potential_for_electrons_eV_ang3": 39.0, "notes": ["It's given no Fermi level with the dopant, since in such layered cells the sampled k-points often disagree with the cell's own k-mesh. Its mass rests on the same points, and so is uncertain."]}}, "run_times": ["PBEsol relaxation of a doped cell in VASP, 12 runs (64 atoms): 387 to 700 s each on 8 vCPUs (AMD EPYC, Intel Xeon).", "r²SCAN+rVV10 relaxation of a doped cell in VASP, 3 runs (64 atoms): 1,160 to 4,407 s each on 32 vCPUs (AMD EPYC).", "r²SCAN bands of the doped cell in VASP (64 atoms): 1,517 s on 32 vCPUs (AMD EPYC).", "r²SCAN+rVV10 stress of the doped cell in VASP (64 atoms): 2,007 s on 32 vCPUs (Intel Xeon).", "r²SCAN+rVV10 stress of the undoped cell in VASP (64 atoms): 1,650 s on 32 vCPUs (AMD EPYC).", "r²SCAN bands of the undoped cell in VASP (64 atoms): 1,697 s on 32 vCPUs (Intel Xeon).", "r²SCAN bands of the undoped cell with carriers in a uniform background in VASP (64 atoms): 1,318 s on 32 vCPUs (AMD EPYC).", "TASK bands of the doped cell in VASP (64 atoms): 1,453 s on 32 vCPUs (AMD EPYC).", "TASK bands of the undoped cell in VASP (64 atoms): 1,216 s on 32 vCPUs (Intel Xeon).", "TASK bands of the undoped cell with carriers in a uniform background in VASP (64 atoms): 1,594 s on 32 vCPUs (AMD EPYC).", "LAK bands of the doped cell in VASP (64 atoms): 1,299 s on 32 vCPUs (AMD EPYC).", "LAK bands of the undoped cell in VASP (64 atoms): 1,648 s on 32 vCPUs (AMD EPYC).", "LAK bands of the undoped cell with carriers in a uniform background in VASP (64 atoms): 1,349 s on 32 vCPUs (AMD EPYC).", "HSE06 bands of the doped cell in VASP (64 atoms): 11,856 s on 32 vCPUs (AMD EPYC).", "HSE06 bands of the undoped cell in VASP (64 atoms): 9,589 s on 32 vCPUs (AMD EPYC).", "HSE06 bands of the undoped cell with carriers in a uniform background in VASP (64 atoms): 13,246 s on 32 vCPUs (Intel Xeon)."]}